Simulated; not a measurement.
{"material": "amorphous WO₃", "defect": "P in place of W", "method": "These results are calculated by density functional theory, in the hybrid HSE06 unless a key names another functional. The film is modelled by 6 periodic cells, with no surface, which were chosen from 7 for a low energy and a wide gap. First the learned potential PET-MAD-S 1.6 quenched them from the melt at about 70 K/ps, with springs to keep hot anions from pairing. r²SCAN then aged each by keeping whichever of over 100 local disturbances lowered it, and r²SCAN+rVV10 relaxed it to zero stress. Plain r²SCAN then relaxed its atoms once more. Each site is a random W atom of a cell. The film only relaxes about the defect, and isn't melted or annealed with it, so an impurity that was there during growth may be bonded otherwise. Our plane-wave PAW DFT code relaxed each charge at fixed volume and spin, first in r²SCAN (500 eV) from distorted starts and from the neighbouring charges' structures, and then in HSE06 (450 eV) from the best of those, at Γ. Spin–orbit coupling and zero-point motion are left out. Charged cells have Kumagai and Oba's correction, and vertical levels that of Gake et al., both in our own code, with the film's dielectric constants from perturbation theory in r²SCAN, at Γ in one to three of its cells.", "known_error": "In our tests, mostly on vacancies, H and main-group guests in oxides and nitrides, a site's thermodynamic level in HSE06 moved by 0.05 eV in VASP at the same structures (root mean square), by 0.2 in a cell four times as large, and by 0.2 with 60% more starts, which moved a mean of six sites by 0.1. Most hardly moved, and a few by 1 eV or more. Those starts moved HSE06's vertical levels by 0.4 eV, and formation energies in both HSE06 and r²SCAN by 0.2, apart from two sites in Si₃N₄. Where we compared them, HSE06's gaps of such cells lay from about 1.5 eV under measured ones (SiO₂ and AlN) to about 1 over (Nb₂O₅), so whether a level near an edge is in a real film's gap isn't settled.", "check_against_measurements": "In HSE06, eleven vertical levels in amorphous oxides were 0.9 eV from measured absorption, photoemission and detrapping energies (root mean square), which misses our bar of 0.6, though an absorption also has the attraction that these leave out. The error in a change was 1.2 eV, against 2.1 for predicting none. HSE06's thermodynamic levels in two silicate glasses failed against redox potentials in melts: under 80% of pairs were in order, and changes were worse than predicting none. A melt compensates each charge and these cells don't, and the errors follow the defect's charge, by about 1 eV for each unit.", "definitions": "A level is the Fermi level at which two relaxed charges are equal in energy, whatever barrier lies between them. A vertical level keeps the atoms of its first charge, and has no attraction between electron and hole. Each method's edges are its own highest filled and lowest empty levels of the same cell with nothing added. They can be tail states, and they and the film's own traps can lie on the miscoordinated atoms that a fast quench leaves. U is the level at which a charge gains an electron less that at which it loses one. It is given only at sites where every carrier is on or beside the defect, and the spin on the P changes in both steps with no bond between anions made or broken, so its mean needn't be the difference of the mean levels. A carrier counts as spread if under about half of it lies in a sphere of 15 atoms' volume. So small a cell can't hold a shallow, hydrogen-like state. A state with no unpaired electron is spin-restricted. Each method has its own state of each charge, which is the lowest that it found, except that one with a spread carrier has to be 0.7 eV lower to count, and one with a carrier trapped elsewhere 0.5 eV. Charges that weren't tried can be lower, as the film itself can trap further carriers. A bond is any contact within 0.45 Å of the covalent radii's sum that no third atom bridges at over 80°. Formation energies have the Fermi level at the method's own valence edge, and exchange atoms with black P and bcc W. They leave out what the glass itself gained, where undoing the defect shows a gain. If the P held all the change, its formal valence would be the charge plus 6. An atom's spin or share is that in its Voronoi cell.", "charges_tried": ["0", "−1", "−2", "−3"], "site": "4 of 6", "place_angstrom": [1.99, 10.71, 3.57], "bonds_of_the_W_that_was_there_in_r2scan": "O at 1.69, O at 1.77, O at 1.90, O at 1.95, O at 2.05 Å", "the_host_cells_atoms_by_number_of_bonds_in_r2scan": {"O": {"1": 19, "2": 57, "3": 5}, "W": {"4": 2, "5": 10, "6": 15}}, "structure_before_relaxing_made_from_the_r2scan_host": {"lattice_angstrom": [[11.431, 1.325, -2.055], [1.124, 13.928, 0.415], [-1.978, 0.511, 13.514]], "positions_angstrom": {"O1": [3.2, 6.25, 3.5], "O2": [7.05, 8.84, 0.23], "O3": [9.49, 2.51, 4.41], "O4": [0.54, 2.2, 6.27], "O5": [6.34, 2.39, -1.17], "O6": [10.69, 13.88, 4.27], "O7": [8.64, 14.05, 0.04], "O8": [5.62, 5.25, 11.25], "O9": [0.98, 9.41, 4.62], "O10": [8.27, 1.35, 2.01], "O11": [3.56, 6.27, 8.43], "O12": [8.55, 11.13, 5.32], "O13": [7.26, 13.14, 9.06], "O14": [10.4, 10.38, 7.37], "O15": [6.37, 2.67, 10.23], "O16": [5.33, 1.61, 7.97], "O17": [4.33, 9.61, 0.04], "O18": [4.48, 1.86, 2.09], "O19": [3.82, 9.11, 11.07], "O20": [3.67, 11.25, 3.36], "O21": [5.76, 5.22, 2.84], "O22": [-1.03, 11.6, 11.12], "O23": [11.24, 13.14, 6.63], "O24": [1.69, 2.3, 2.77], "O25": [0.17, 7.89, 0.88], "O26": [0.58, 6.69, 4.61], "O27": [1.44, 10.35, 10.63], "O28": [2.45, 7.39, 6.14], "O29": [1.41, 13.64, 7.34], "O30": [6.01, 12.01, 4.44], "O31": [4.66, 12.46, 0.79], "O32": [6.53, 11.62, 7.15], "O33": [4.87, 10.56, 9.06], "O34": [4.22, 13.76, 3.25], "O35": [3.7, 3.9, 9.62], "O36": [6.01, 10.63, 2.2], "O37": [5.68, 4.47, 7.84], "O38": [2.9, 1.15, 5.2], "O39": [2.17, 9.23, 2.4], "O40": [11.5, 11.4, 4.9], "O41": [1.48, 4.35, 5.12], "O42": [3.83, 5.21, 6.0], "O43": [-1.5, 8.32, 5.34], "O44": [10.07, 16.51, 0.05], "O45": [10.23, 1.67, 7.07], "O46": [4.93, 12.65, 12.96], "O47": [3.14, -0.08, 7.71], "O48": [6.78, 2.59, 3.75], "O49": [1.82, 11.63, 5.4], "O50": [3.94, 4.29, 1.57], "O51": [3.28, 2.9, 7.21], "O52": [2.55, 8.77, 8.72], "O53": [7.66, 11.94, 13.48], "O54": [3.45, 11.89, 10.87], "O55": [3.1, 14.53, 11.92], "O56": [1.32, 12.4, 12.23], "O57": [5.68, 14.54, 10.8], "O58": [2.41, 15.31, 9.29], "O59": [2.36, 11.25, 8.11], "O60": [0.99, 11.76, 2.71], "O61": [1.59, 10.38, 0.25], "O62": [7.95, 1.19, 8.62], "O63": [6.45, 11.77, 10.97], "O64": [7.92, 1.33, 5.91], "O65": [0.25, 7.52, 7.42], "O66": [6.55, 3.11, 1.23], "O67": [6.94, -0.07, 11.0], "O68": [8.9, 12.85, 7.01], "O69": [6.73, 13.31, 2.24], "O70": [5.19, 7.74, 2.18], "O71": [1.44, 5.14, 7.63], "O72": [2.03, 8.49, -1.16], "O73": [3.29, 6.58, 13.56], "O74": [4.15, 3.15, 4.1], "O75": [2.82, 6.93, 0.98], "O76": [1.2, 6.7, 9.9], "O77": [-1.05, 4.84, 6.06], "O78": [6.34, 14.09, 6.29], "O79": [-0.59, 3.18, 8.2], "O80": [7.76, 10.2, 9.12], "O81": [8.13, 13.72, 4.56], "W82": [-0.1, 1.39, 7.91], "W83": [6.54, 11.37, 9.06], "W84": [9.46, 15.22, 4.28], "W85": [5.48, 3.41, 2.76], "W86": [1.13, 11.89, 7.05], "W87": [3.16, 12.92, 12.4], "W88": [1.75, 8.44, 0.72], "W89": [5.01, 3.72, 10.87], "W90": [3.12, 1.65, 3.37], "W91": [6.05, 0.86, 9.54], "W92": [7.59, 1.82, 0.3], "W93": [2.4, 5.95, 5.01], "W94": [10.13, 11.55, 6.18], "W95": [0.28, 10.89, 12.04], "W96": [0.15, 8.14, 5.63], "W97": [5.65, 9.17, 1.14], "W98": [1.84, 7.11, 8.4], "W99": [6.77, 12.91, 12.43], "W100": [3.19, 10.18, 9.94], "W101": [3.9, 1.12, 6.79], "W102": [5.31, 12.41, 2.5], "W103": [9.91, 14.45, 7.63], "W104": [0.3, 4.03, 6.68], "W105": [4.0, 4.58, 7.75], "W106": [4.41, 6.02, 1.5], "W107": [7.2, 12.54, 5.62], "P108": [1.99, 10.71, 3.57]}}, "gap_in_hse06_ev": 3.85, "gap_in_r2scan_ev": 2.79, "levels": [{"charges": "0/−1", "above_valence_edge_in_hse06_ev": 1.59, "below_conduction_edge_in_hse06_ev": 2.27, "above_valence_edge_in_r2scan_ev": 0.9, "notes_on_hse06": ["Here the spin changes on the atoms beside the P, and hardly on the P itself."]}, {"charges": "−1/−2", "above_valence_edge_in_hse06_ev": 3.5, "below_conduction_edge_in_hse06_ev": 0.35, "above_valence_edge_in_r2scan_ev": 2.74, "notes_on_hse06": ["Here a carrier lies mainly on the film's atoms beyond the defect's first neighbours at charge −2, in a trap that the film has anyway or that the defect made."]}, {"charges": "−2/−3", "above_valence_edge_in_hse06_ev": 3.59, "below_conduction_edge_in_hse06_ev": 0.27, "above_valence_edge_in_r2scan_ev": 2.97, "notes_on_hse06": ["Here a carrier lies mainly on the film's atoms beyond the defect's first neighbours at charge −2 and −3, in a trap that the film has anyway or that the defect made."]}], "vertical_levels": [{"from_charge": "0", "to_charge": "−1", "above_valence_edge_in_hse06_ev": 3.25, "below_conduction_edge_in_hse06_ev": 0.61}, {"from_charge": "−1", "to_charge": "0", "above_valence_edge_in_hse06_ev": 0.18, "below_conduction_edge_in_hse06_ev": 3.68}], "gained_by_the_glass_itself_in_hse06_ev": 0.05, "states_in_hse06": [{"charge": "0", "unpaired_electrons": 1, "carriers": "on or beside the defect", "lowest_of_the_charges_tried_at_fermi_levels": "below 1.59 eV", "formation_energy_in_r2scan_ev": 2.39, "bonds_of_the_added_P": "O at 1.49, O at 1.54, O at 1.56, O at 1.56 Å", "atoms_with_most_spin": [{"atom": "O60", "spin": 0.81, "from_the_added_atom_angstrom": 1.6, "bonds": "P at 1.56 Å"}, {"atom": "O20", "spin": 0.17, "from_the_added_atom_angstrom": 1.5, "bonds": "P at 1.49, W at 2.33 Å"}], "unpaired_electrons_tried_in_either_method": [1], "starts": {"HSE06": 3, "r²SCAN": 10}, "largest_force_ev_per_angstrom": 0.04, "relaxed_positions_of_atoms_that_moved_over_0.15_angstrom": {"O2": [7.47, 8.78, 0.54], "O3": [9.32, 2.83, 4.18], "O4": [0.51, 2.56, 6.32], "O5": [6.52, 2.45, -1.26], "O6": [10.55, 14.14, 4.68], "O8": [6.06, 5.19, 11.28], "O9": [1.75, 9.81, 4.73], "O12": [8.75, 11.43, 5.23], "O14": [10.43, 10.64, 7.25], "O15": [6.55, 2.59, 10.21], "O17": [4.96, 9.86, -0.18], "O18": [4.32, 1.75, 2.09], "O19": [3.88, 9.11, 10.9], "O20": [3.53, 10.91, 3.27], "O21": [5.68, 5.17, 2.63], "O22": [-1.19, 11.13, 11.38], "O23": [11.23, 13.48, 7.01], "O24": [1.55, 2.05, 2.89], "O25": [0.06, 7.92, 0.75], "O26": [0.73, 7.11, 4.43], "O28": [2.52, 7.51, 6.08], "O29": [1.34, 14.07, 7.65], "O31": [4.59, 12.29, 0.94], "O32": [6.84, 11.47, 7.18], "O34": [4.22, 13.6, 3.44], "O35": [4.06, 4.09, 9.57], "O36": [6.06, 10.51, 2.35], "O37": [5.85, 4.77, 7.64], "O38": [2.97, 1.25, 5.3], "O39": [2.09, 8.94, 2.51], "O40": [11.67, 11.87, 5.0], "O41": [1.33, 4.62, 4.99], "O43": [-1.0, 9.06, 5.01], "O44": [10.12, 16.4, 0.17], "O45": [10.0, 2.23, 7.03], "O47": [2.99, 0.28, 7.94], "O48": [6.61, 2.67, 3.7], "O49": [1.92, 12.35, 5.66], "O50": [3.84, 4.2, 1.43], "O51": [3.49, 3.05, 7.23], "O52": [2.63, 8.94, 8.54], "O55": [2.98, 14.33, 12.14], "O56": [1.25, 12.24, 12.22], "O58": [2.24, 15.96, 9.46], "O59": [2.46, 11.58, 8.23], "O60": [1.22, 11.34, 2.8], "O61": [1.96, 10.13, 0.34], "O62": [8.07, 1.06, 8.64], "O64": [7.69, 1.7, 5.9], "O65": [0.31, 7.96, 7.22], "O66": [6.39, 2.92, 1.17], "O68": [8.89, 13.16, 6.94], "O70": [5.12, 7.7, 1.86], "O71": [1.14, 5.51, 7.44], "O72": [2.08, 8.25, -1.16], "O73": [3.12, 6.45, 13.34], "O74": [4.0, 3.18, 3.97], "O75": [2.68, 6.75, 0.98], "O76": [1.14, 7.0, 9.71], "O77": [-1.25, 5.11, 5.75], "O78": [6.15, 13.86, 6.49], "O79": [-0.87, 3.6, 8.03], "O80": [7.76, 10.03, 9.27], "O81": [7.92, 13.89, 4.61], "W82": [-0.16, 1.83, 7.98], "W83": [6.66, 11.27, 9.03], "W84": [9.36, 15.47, 4.31], "W85": [5.29, 3.37, 2.64], "W86": [1.23, 12.29, 7.19], "W87": [3.06, 12.71, 12.55], "W88": [1.69, 8.28, 0.67], "W89": [5.31, 3.76, 10.84], "W90": [3.04, 1.52, 3.44], "W91": [6.15, 0.74, 9.62], "W94": [10.23, 11.93, 6.19], "W95": [0.31, 10.65, 11.98], "W96": [0.52, 8.55, 5.48], "W97": [5.93, 9.17, 1.12], "W98": [1.85, 7.33, 8.24], "W101": [3.95, 1.21, 6.94], "W102": [5.3, 12.29, 2.63], "W103": [9.87, 14.8, 7.47], "W104": [0.04, 4.38, 6.55], "W105": [4.18, 4.72, 7.69], "W106": [4.36, 5.93, 1.34], "P108": [2.2, 10.25, 3.3]}}, {"charge": "−1", "unpaired_electrons": 0, "lowest_of_the_charges_tried_at_fermi_levels": "above 1.59 eV and below 3.50 eV", "formation_energy_in_r2scan_ev": 3.29, "correction_included_in_hse06_ev": 0.18, "bonds_of_the_added_P": "O at 1.45, O at 1.52, O at 1.61, O at 1.63 Å", "unpaired_electrons_tried_in_either_method": [0], "starts": {"HSE06": 2, "r²SCAN": 8}, "largest_force_ev_per_angstrom": 0.023, "relaxed_positions_of_atoms_that_moved_over_0.15_angstrom": {"O1": [3.34, 6.2, 3.42], "O2": [7.47, 8.8, 0.44], "O3": [9.3, 2.87, 4.15], "O4": [0.52, 2.57, 6.33], "O5": [6.54, 2.41, -1.28], "O6": [10.54, 14.18, 4.73], "O8": [6.12, 5.15, 11.31], "O9": [1.92, 9.8, 4.74], "O12": [8.77, 11.45, 5.19], "O14": [10.44, 10.64, 7.18], "O15": [6.58, 2.56, 10.2], "O17": [4.91, 9.84, -0.18], "O18": [4.28, 1.75, 2.06], "O19": [3.9, 9.14, 10.9], "O20": [3.66, 10.94, 3.31], "O21": [5.72, 5.14, 2.57], "O22": [-1.23, 11.0, 11.33], "O23": [11.23, 13.51, 7.05], "O24": [1.54, 2.06, 2.9], "O26": [0.85, 7.11, 4.34], "O27": [1.45, 10.22, 10.52], "O28": [2.61, 7.47, 6.05], "O29": [1.33, 14.11, 7.68], "O30": [6.04, 11.88, 4.53], "O31": [4.53, 12.26, 0.94], "O32": [6.88, 11.43, 7.17], "O33": [4.94, 10.67, 8.97], "O34": [4.19, 13.6, 3.45], "O35": [4.11, 4.1, 9.58], "O36": [6.11, 10.5, 2.3], "O37": [5.89, 4.78, 7.64], "O38": [3.01, 1.28, 5.3], "O39": [2.27, 9.04, 2.48], "O40": [11.68, 11.94, 4.99], "O41": [1.36, 4.61, 4.97], "O43": [-0.85, 9.13, 4.88], "O44": [10.12, 16.35, 0.16], "O45": [9.97, 2.28, 7.02], "O47": [2.98, 0.3, 7.95], "O48": [6.6, 2.66, 3.67], "O49": [1.96, 12.41, 5.69], "O50": [3.86, 4.21, 1.38], "O51": [3.51, 3.05, 7.25], "O52": [2.69, 8.96, 8.5], "O53": [7.48, 11.79, 13.53], "O55": [2.92, 14.33, 12.17], "O56": [1.21, 12.22, 12.17], "O58": [2.22, 16.01, 9.49], "O59": [2.46, 11.61, 8.25], "O60": [1.15, 11.32, 2.85], "O61": [1.9, 10.19, 0.3], "O62": [8.1, 1.03, 8.64], "O64": [7.67, 1.72, 5.89], "O65": [0.41, 8.04, 7.12], "O66": [6.38, 2.87, 1.14], "O68": [8.88, 13.17, 6.92], "O69": [6.56, 13.16, 2.29], "O70": [5.2, 7.67, 1.84], "O71": [1.13, 5.55, 7.4], "O72": [2.16, 8.25, -1.09], "O73": [3.13, 6.46, 13.29], "O74": [4.0, 3.19, 3.94], "O75": [2.74, 6.78, 0.99], "O76": [1.14, 7.04, 9.64], "O77": [-1.23, 5.12, 5.69], "O78": [6.13, 13.82, 6.5], "O79": [-0.88, 3.64, 7.99], "O80": [7.73, 9.98, 9.29], "O81": [7.89, 13.9, 4.59], "W82": [-0.17, 1.87, 7.99], "W83": [6.67, 11.25, 9.01], "W84": [9.34, 15.49, 4.31], "W85": [5.27, 3.36, 2.6], "W86": [1.24, 12.32, 7.2], "W87": [2.99, 12.71, 12.58], "W89": [5.35, 3.73, 10.85], "W90": [3.03, 1.51, 3.43], "W91": [6.17, 0.7, 9.64], "W93": [2.48, 6.03, 4.9], "W94": [10.23, 11.95, 6.17], "W95": [0.28, 10.59, 11.96], "W96": [0.66, 8.58, 5.36], "W97": [5.95, 9.16, 1.08], "W98": [1.89, 7.37, 8.17], "W99": [6.64, 12.76, 12.46], "W101": [3.96, 1.21, 6.95], "W102": [5.21, 12.22, 2.65], "W103": [9.86, 14.81, 7.45], "W104": [0.06, 4.4, 6.51], "W105": [4.21, 4.72, 7.69], "W106": [4.39, 5.94, 1.29], "P108": [2.23, 10.44, 3.27]}}, {"charge": "−2", "unpaired_electrons": 1, "carriers": "some trapped elsewhere in the film", "lowest_of_the_charges_tried_at_fermi_levels": "above 3.50 eV and below 3.59 eV", "formation_energy_in_r2scan_ev": 6.03, "correction_included_in_hse06_ev": 0.32, "bonds_of_the_added_P": "O at 1.45, O at 1.52, O at 1.61, O at 1.63 Å", "atoms_with_most_spin": [{"atom": "W101", "spin": 0.41, "from_the_added_atom_angstrom": 6.8, "bonds": "O at 1.67, O at 1.90, O at 1.92, O at 1.93, O at 1.95 Å"}, {"atom": "W107", "spin": 0.11, "from_the_added_atom_angstrom": 5.9, "bonds": "O at 1.79, O at 1.79, O at 1.83, O at 1.96, O at 2.02, O at 2.17 Å"}], "other_minima": [{"uncorrected_energy_over_this_in_hse06_ev": 0.09, "unpaired_electrons": 1}], "unpaired_electrons_tried_in_either_method": [1], "starts": {"HSE06": 4, "r²SCAN": 12}, "largest_force_ev_per_angstrom": 0.017, "relaxed_positions_of_atoms_that_moved_over_0.15_angstrom": {"O1": [3.33, 6.2, 3.41], "O2": [7.44, 8.77, 0.4], "O3": [9.26, 2.86, 4.2], "O4": [0.48, 2.57, 6.31], "O5": [6.56, 2.45, -1.26], "O6": [10.52, 14.18, 4.73], "O8": [6.24, 5.15, 11.34], "O9": [1.93, 9.8, 4.74], "O12": [8.77, 11.45, 5.17], "O13": [7.34, 13.01, 9.11], "O14": [10.42, 10.62, 7.17], "O15": [6.6, 2.53, 10.23], "O16": [5.45, 1.5, 8.02], "O17": [4.88, 9.81, -0.18], "O18": [4.25, 1.75, 2.06], "O19": [3.91, 9.14, 10.9], "O20": [3.69, 10.9, 3.3], "O21": [5.7, 5.13, 2.58], "O22": [-1.21, 11.0, 11.32], "O23": [11.22, 13.51, 7.04], "O24": [1.46, 1.99, 2.91], "O26": [0.84, 7.11, 4.34], "O27": [1.45, 10.21, 10.51], "O28": [2.6, 7.47, 6.04], "O29": [1.29, 14.12, 7.67], "O30": [6.03, 11.87, 4.52], "O31": [4.56, 12.26, 0.95], "O32": [6.89, 11.42, 7.17], "O33": [4.93, 10.67, 8.95], "O34": [4.19, 13.59, 3.42], "O35": [4.22, 4.14, 9.6], "O36": [6.14, 10.49, 2.27], "O37": [5.92, 4.75, 7.57], "O39": [2.26, 9.03, 2.48], "O40": [11.68, 11.94, 4.99], "O41": [1.35, 4.61, 4.96], "O43": [-0.84, 9.13, 4.88], "O44": [10.13, 16.34, 0.18], "O45": [9.94, 2.29, 7.02], "O47": [2.89, 0.28, 7.95], "O48": [6.56, 2.65, 3.68], "O49": [1.94, 12.41, 5.69], "O50": [3.84, 4.21, 1.37], "O51": [3.53, 3.05, 7.29], "O52": [2.7, 8.95, 8.5], "O53": [7.5, 11.82, 13.52], "O55": [2.9, 14.35, 12.21], "O56": [1.22, 12.22, 12.17], "O58": [2.16, 16.03, 9.46], "O59": [2.45, 11.62, 8.26], "O60": [1.18, 11.33, 2.85], "O61": [1.88, 10.19, 0.29], "O62": [8.1, 1.0, 8.65], "O64": [7.64, 1.71, 5.91], "O65": [0.42, 8.04, 7.12], "O66": [6.36, 2.86, 1.15], "O68": [8.87, 13.15, 6.93], "O69": [6.59, 13.17, 2.31], "O70": [5.21, 7.67, 1.86], "O71": [1.1, 5.55, 7.38], "O72": [2.18, 8.25, -1.09], "O73": [3.16, 6.46, 13.3], "O74": [3.94, 3.19, 3.93], "O75": [2.75, 6.78, 0.98], "O76": [1.14, 7.04, 9.63], "O77": [-1.25, 5.15, 5.66], "O78": [6.07, 13.79, 6.49], "O79": [-0.93, 3.65, 7.96], "O80": [7.73, 9.95, 9.29], "O81": [7.89, 13.91, 4.63], "W82": [-0.22, 1.88, 7.96], "W83": [6.67, 11.23, 9.02], "W84": [9.3, 15.48, 4.33], "W85": [5.23, 3.34, 2.6], "W86": [1.23, 12.32, 7.21], "W87": [2.99, 12.73, 12.62], "W89": [5.42, 3.75, 10.88], "W90": [2.98, 1.51, 3.44], "W91": [6.12, 0.71, 9.59], "W93": [2.49, 6.02, 4.9], "W94": [10.22, 11.94, 6.16], "W95": [0.3, 10.6, 11.95], "W96": [0.67, 8.58, 5.36], "W97": [5.94, 9.15, 1.07], "W98": [1.91, 7.37, 8.17], "W99": [6.67, 12.77, 12.43], "W100": [3.25, 10.32, 9.9], "W101": [3.89, 1.17, 6.95], "W102": [5.26, 12.22, 2.71], "W103": [9.86, 14.8, 7.46], "W104": [0.03, 4.41, 6.49], "W105": [4.24, 4.7, 7.67], "W106": [4.4, 5.94, 1.3], "P108": [2.25, 10.43, 3.27]}}, {"charge": "−3", "unpaired_electrons": 2, "carriers": "some trapped elsewhere in the film", "lowest_of_the_charges_tried_at_fermi_levels": "above 3.59 eV", "formation_energy_in_r2scan_ev": 9.0, "correction_included_in_hse06_ev": 0.41, "bonds_of_the_added_P": "O at 1.45, O at 1.51, O at 1.61, O at 1.63 Å", "atoms_with_most_spin": [{"atom": "W103", "spin": 0.64, "from_the_added_atom_angstrom": 7.9, "bonds": "O at 1.74, O at 1.86, O at 1.95, O at 1.96, O at 1.99 Å"}, {"atom": "W101", "spin": 0.4, "from_the_added_atom_angstrom": 6.8, "bonds": "O at 1.67, O at 1.89, O at 1.92, O at 1.93, O at 1.95 Å"}, {"atom": "W107", "spin": 0.12, "from_the_added_atom_angstrom": 6.0, "bonds": "O at 1.75, O at 1.81, O at 1.84, O at 2.00, O at 2.02, O at 2.14 Å"}, {"atom": "W90", "spin": 0.1, "from_the_added_atom_angstrom": 5.4, "bonds": "O at 1.68, O at 1.85, O at 1.89, O at 1.90, O at 1.99 Å"}], "other_minima": [{"uncorrected_energy_over_this_in_hse06_ev": 0.05, "unpaired_electrons": 2, "carriers": "some away from the defect"}, {"uncorrected_energy_over_this_in_hse06_ev": 0.21, "unpaired_electrons": 0}, {"uncorrected_energy_over_this_in_hse06_ev": 0.26, "unpaired_electrons": 0}], "unpaired_electrons_tried_in_either_method": [0, 2], "starts": {"HSE06": 6, "r²SCAN": 21}, "largest_force_ev_per_angstrom": 0.031, "relaxed_positions_of_atoms_that_moved_over_0.15_angstrom": {"O2": [7.39, 8.69, 0.42], "O3": [9.25, 3.03, 3.88], "O4": [0.57, 2.56, 6.49], "O5": [6.52, 2.44, -1.29], "O6": [10.64, 14.33, 4.65], "O7": [8.5, 13.97, 0.04], "O8": [6.24, 5.15, 11.39], "O9": [1.92, 9.81, 4.77], "O10": [8.05, 1.26, 2.06], "O12": [8.79, 11.42, 5.19], "O13": [7.4, 12.99, 9.14], "O14": [10.47, 10.61, 7.19], "O15": [6.64, 2.53, 10.27], "O16": [5.54, 1.48, 8.02], "O17": [4.85, 9.81, -0.19], "O18": [4.22, 1.73, 2.08], "O19": [3.95, 9.18, 10.9], "O20": [3.67, 10.88, 3.32], "O21": [5.63, 5.14, 2.55], "O22": [-1.18, 11.0, 11.32], "O23": [11.21, 13.49, 7.0], "O24": [1.43, 1.94, 2.96], "O25": [0.06, 8.02, 0.85], "O26": [0.82, 7.1, 4.42], "O27": [1.47, 10.21, 10.53], "O28": [2.62, 7.48, 6.07], "O29": [1.39, 14.14, 7.82], "O30": [6.04, 11.84, 4.53], "O31": [4.54, 12.23, 0.98], "O32": [6.91, 11.4, 7.19], "O33": [4.94, 10.71, 8.96], "O34": [4.2, 13.57, 3.46], "O35": [4.28, 4.16, 9.58], "O36": [6.12, 10.45, 2.27], "O37": [5.99, 4.79, 7.54], "O38": [2.99, 1.25, 5.3], "O39": [2.19, 9.04, 2.51], "O40": [11.67, 11.98, 4.97], "O41": [1.37, 4.58, 5.0], "O43": [-0.85, 9.12, 4.93], "O44": [10.06, 16.34, 0.19], "O45": [9.96, 2.38, 7.06], "O47": [2.97, 0.31, 7.99], "O48": [6.52, 2.69, 3.66], "O49": [1.97, 12.48, 5.75], "O50": [3.75, 4.2, 1.36], "O51": [3.64, 3.06, 7.28], "O52": [2.74, 8.96, 8.52], "O53": [7.48, 11.81, 13.54], "O55": [2.91, 14.37, 12.28], "O56": [1.22, 12.24, 12.18], "O58": [2.24, 16.03, 9.75], "O59": [2.44, 11.61, 8.3], "O60": [1.17, 11.36, 2.89], "O61": [1.89, 10.21, 0.31], "O62": [8.17, 1.0, 8.73], "O64": [7.76, 1.78, 5.78], "O65": [0.45, 8.06, 7.18], "O66": [6.28, 2.87, 1.11], "O67": [6.93, -0.19, 11.13], "O68": [8.88, 13.17, 6.89], "O69": [6.58, 13.14, 2.31], "O70": [5.1, 7.67, 1.86], "O71": [1.18, 5.57, 7.39], "O72": [2.17, 8.25, -1.06], "O73": [3.02, 6.48, 13.29], "O74": [3.9, 3.2, 3.91], "O75": [2.63, 6.77, 1.03], "O76": [1.22, 7.02, 9.66], "O77": [-1.23, 5.03, 5.76], "O78": [6.12, 13.78, 6.49], "O79": [-0.79, 3.69, 8.13], "O80": [7.73, 9.94, 9.31], "O81": [7.9, 13.87, 4.57], "W82": [-0.11, 1.89, 8.21], "W83": [6.7, 11.24, 9.01], "W84": [9.38, 15.59, 4.33], "W85": [5.21, 3.33, 2.6], "W86": [1.24, 12.38, 7.27], "W87": [2.99, 12.74, 12.67], "W89": [5.44, 3.74, 10.9], "W90": [2.97, 1.49, 3.47], "W91": [6.19, 0.7, 9.61], "W92": [7.52, 1.68, 0.33], "W94": [10.25, 11.92, 6.17], "W95": [0.33, 10.6, 11.96], "W96": [0.67, 8.59, 5.42], "W97": [5.88, 9.12, 1.07], "W98": [1.97, 7.37, 8.19], "W99": [6.66, 12.76, 12.44], "W100": [3.28, 10.36, 9.91], "W101": [3.96, 1.17, 6.96], "W102": [5.26, 12.2, 2.75], "W103": [9.84, 14.8, 7.5], "W104": [0.09, 4.37, 6.59], "W105": [4.31, 4.72, 7.66], "W106": [4.28, 5.92, 1.3], "P108": [2.22, 10.44, 3.3]}}]}